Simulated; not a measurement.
{"material": "Si/Si₀.₅₆₂₅Ge₀.₄₃₇₅ on Si(001)", "family": "junctions of silicon, germanium and tin", "design": {"substrate": "Si", "face": "001", "first": "Si", "second": "Si0.5625Ge0.4375"}, "junction": "Si/Si₀.₅₆₂₅Ge₀.₄₃₇₅ on Si(001)", "substrate": "Si", "face": "001", "method": "VASP. Each layer is strained to the substrate's lattice and relaxed in r²SCAN+rVV10. Its band edges are HSE06's, plus the shift that spin–orbit coupling gives the valence edge in r²SCAN. A superlattice of the two, relaxed in r²SCAN, lines them up. An alloy's conduction edge is the centre of its lowest unfolded valley. Its valence edge comes from the centre of its cell's three top levels, split again by the standard three-band formula, with its parents' calculated splitting under this strain and the cell's own strength of spin–orbit coupling.", "check_against_measurements": {"summary": "Against 19 measured junctions on (001), the barrier for holes missed by 0.10 eV on average, which passed narrowly. Most were measured by only one laboratory each, 17 have pure silicon as one side, and only three differ in tin, by up to 10%. The four barriers for electrons all join silicon to alloys with at most 35% germanium, so those in germanium-rich or tin alloys are unchecked, as are junctions of germanium with its tin alloys, the (110) face and the gaps.", "properties": {"barrier for holes": {"bar": "met", "least_change_taken_as_resolved": "0.2 eV"}, "barrier for electrons": {"bar": "missed, with only four measured junctions against the six needed, though those were 0.05 eV off on average", "least_change_taken_as_resolved": "0.2 eV"}}}, "limits": "The atoms are at rest and the interfaces abrupt. Each layer is taken as coherent and uniform, whether or not it could be grown so. This method's gaps are mostly too small, by up to about 0.3 eV in cubic III–V compounds, 0.5 in cubic II–VI ones and 0.9 in ZnO, so it can close a narrow gap that is really open. Against the centre of the top levels in cells of 256 atoms, in r²SCAN without spin–orbit coupling, an alloy's valence edge was mostly within 0.04 eV, but up to 0.12 too low in alloys of very unlike anions, whose highest, partly localised level lay up to 0.18 above it. The small cell also mixes the valleys, so the conduction edge can lie 0.3 eV above the cell's lowest level, and is then uncertain by about 0.1.", "definition": "A barrier is the step in energy that a carrier meets in passing from the first layer into the second, as the mean of the superlattice's two interfaces. For electrons it is the second layer's conduction edge less the first's, and for holes the first layer's valence edge less the second's.", "barriers_eV": {"HSE06": {"electrons": 0.149, "holes": -0.417}, "HSE06 with spin–orbit coupling": {"electrons": 0.149, "holes": -0.456}}, "alignment_as_calculated": "of type II, with electrons in the first layer and holes in the second, whose edges lie 0.67 eV apart, though its smaller barrier is near enough to zero for the method's error to change the type", "first_layer": {"material": "Si", "cell": "four atoms", "unstrained_a_by_Vegards_law_A": 5.432, "mean_strain_in_plane_percent": 0.0, "strain_along_growth_axis_percent": 0.0, "mean_tensile_stress_in_plane_GPa": 0.0, "mean_bond_lengths_A": {"Si–Si": 2.352}, "band_gap_eV": {"HSE06": 1.138, "HSE06 with spin–orbit coupling": 1.123}, "HSE06_valleys_above_conduction_edge_eV": {"Δ": [-0.0, -0.0, 0.0], "X": [0.15, 0.15, 0.15], "L": [1.1, 1.1, 1.1, 1.1], "Γ": [2.18]}, "r2SCAN_splitting_of_top_two_valence_bands_eV": 0.0, "structure_before_relaxing": {"cell_A": [[3.841, 0.0, 0.0], [0.0, 3.841, 0.0], [0.0, 0.0, 5.432]], "symbols": ["Si", "Si", "Si", "Si"], "positions_A": [[0.0, 0.0, 0.679], [1.92, 0.0, 2.037], [1.92, 1.92, 3.395], [0.0, 1.92, 4.753]]}, "structure_after_relaxing": {"cell_A": [[3.841, 0.0, 0.0], [0.0, 3.841, 0.0], [0.0, 0.0, 5.432]], "symbols": ["Si", "Si", "Si", "Si"], "positions_A": [[0.0, 0.0, 0.679], [1.92, 0.0, 2.037], [1.92, 1.92, 3.395], [0.0, 1.92, 4.753]]}}, "second_layer": {"material": "Si0.5625Ge0.4375", "cell": "one special quasirandom structure of 32 atoms", "unstrained_a_by_Vegards_law_A": 5.527, "mean_strain_in_plane_percent": -1.72, "strain_along_growth_axis_percent": 0.99, "mean_tensile_stress_in_plane_GPa": -2.8, "mean_bond_lengths_A": {"Ge–Ge": 2.419, "Si–Ge": 2.378, "Si–Si": 2.341}, "band_gap_eV": {"HSE06": 0.871, "HSE06 with spin–orbit coupling": 0.816}, "HSE06_valleys_above_conduction_edge_eV": {"Δ": [0.0, 0.0, 0.23], "X": [0.14, 0.14, 0.33], "L": [0.69, 0.68, 0.69, 0.67], "Γ": [1.98]}, "splitting_of_top_two_valence_bands_from_its_parents_under_this_strain_eV": 0.082, "small_cells_own_highest_level_above_the_valence_edge_eV": 0.005, "structure_before_relaxing": {"cell_A": [[7.682, 0.0, 0.0], [0.0, 7.682, 0.0], [0.0, 0.0, 11.236]], "symbols": ["Si", "Si", "Ge", "Si", "Si", "Si", "Ge", "Si", "Ge", "Si", "Si", "Si", "Ge", "Ge", "Si", "Ge", "Si", "Si", "Si", "Si", "Si", "Ge", "Si", "Ge", "Ge", "Ge", "Si", "Ge", "Ge", "Ge", "Si", "Ge"], "positions_A": [[0.0, 0.0, 0.702], [1.92, 0.0, 2.107], [1.92, 1.92, 3.511], [0.0, 1.92, 4.916], [0.0, 0.0, 6.32], [1.92, 0.0, 7.724], [1.92, 1.92, 9.129], [0.0, 1.92, 10.533], [0.0, 3.841, 0.702], [1.92, 3.841, 2.107], [1.92, 5.762, 3.511], [0.0, 5.762, 4.916], [0.0, 3.841, 6.32], [1.92, 3.841, 7.724], [1.92, 5.762, 9.129], [0.0, 5.762, 10.533], [3.841, 0.0, 0.702], [5.762, 0.0, 2.107], [5.762, 1.92, 3.511], [3.841, 1.92, 4.916], [3.841, 0.0, 6.32], [5.762, 0.0, 7.724], [5.762, 1.92, 9.129], [3.841, 1.92, 10.533], [3.841, 3.841, 0.702], [5.762, 3.841, 2.107], [5.762, 5.762, 3.511], [3.841, 5.762, 4.916], [3.841, 3.841, 6.32], [5.762, 3.841, 7.724], [5.762, 5.762, 9.129], [3.841, 5.762, 10.533]]}, "structure_after_relaxing": {"cell_A": [[7.682, 0.0, 0.0], [0.0, 7.682, 0.0], [0.0, 0.0, 11.164]], "symbols": ["Si", "Si", "Ge", "Si", "Si", "Si", "Ge", "Si", "Ge", "Si", "Si", "Si", "Ge", "Ge", "Si", "Ge", "Si", "Si", "Si", "Si", "Si", "Ge", "Si", "Ge", "Ge", "Ge", "Si", "Ge", "Ge", "Ge", "Si", "Ge"], "positions_A": [[-0.007, 0.02, 0.723], [1.913, -0.016, 2.072], [1.921, 1.907, 3.488], [-0.015, 1.884, 4.88], [0.021, -0.007, 6.254], [1.914, -0.018, 7.632], [1.891, 1.875, 9.071], [-0.018, 1.884, 10.483], [0.02, 3.821, 0.695], [1.911, 3.859, 2.122], [1.892, 5.777, 3.461], [0.003, 5.798, 4.853], [-0.008, 3.847, 6.226], [1.913, 3.858, 7.686], [1.92, 5.804, 9.044], [0.003, 5.801, 10.453], [3.847, -0.008, 0.749], [5.768, 0.002, 2.098], [5.763, 1.876, 3.516], [3.857, 1.884, 4.88], [3.821, 0.02, 6.28], [5.769, 0.003, 7.658], [5.789, 1.903, 9.097], [3.859, 1.884, 10.485], [3.82, 3.85, 0.724], [5.769, 3.838, 2.155], [5.789, 5.804, 3.49], [3.838, 5.799, 4.852], [3.85, 3.819, 6.254], [5.771, 3.837, 7.715], [5.762, 5.778, 9.069], [3.838, 5.801, 10.454]]}}, "superlattice_before_relaxing": {"cell_A": [[7.682, 0.0, 0.0], [0.0, 7.682, 0.0], [0.0, 0.0, 33.041]], "symbols": ["Si", "Si", "Si", "Si", "Si", "Si", "Si", "Si", "Si", "Si", "Si", "Si", "Si", "Si", "Si", "Si", "Si", "Si", "Si", "Si", "Si", "Si", "Si", "Si", "Si", "Si", "Si", "Si", "Si", "Si", "Si", "Si", "Si", "Si", "Si", "Si", "Si", "Si", "Si", "Si", "Si", "Si", "Si", "Si", "Si", "Si", "Si", "Si", "Si", "Si", "Ge", "Si", "Si", "Si", "Ge", "Si", "Ge", "Si", "Si", "Si", "Ge", "Ge", "Si", "Ge", "Si", "Si", "Si", "Si", "Si", "Ge", "Si", "Ge", "Ge", "Ge", "Si", "Ge", "Ge", "Ge", "Si", "Ge", "Si", "Si", "Ge", "Si", "Ge", "Si", "Si", "Si", "Si", "Si", "Si", "Si", "Ge", "Ge", "Si", "Ge"], "positions_A": [[0.0, 0.0, 0.679], [1.92, 0.0, 2.037], [1.92, 1.92, 3.395], [0.0, 1.92, 4.753], [0.0, 0.0, 6.111], [1.92, 0.0, 7.469], [1.92, 1.92, 8.827], [0.0, 1.92, 10.185], [0.0, 0.0, 11.543], [1.92, 0.0, 12.901], [1.92, 1.92, 14.259], [0.0, 1.92, 15.617], [0.0, 3.841, 0.679], [1.92, 3.841, 2.037], [1.92, 5.762, 3.395], [0.0, 5.762, 4.753], [0.0, 3.841, 6.111], [1.92, 3.841, 7.469], [1.92, 5.762, 8.827], [0.0, 5.762, 10.185], [0.0, 3.841, 11.543], [1.92, 3.841, 12.901], [1.92, 5.762, 14.259], [0.0, 5.762, 15.617], [3.841, 0.0, 0.679], [5.762, 0.0, 2.037], [5.762, 1.92, 3.395], [3.841, 1.92, 4.753], [3.841, 0.0, 6.111], [5.762, 0.0, 7.469], [5.762, 1.92, 8.827], [3.841, 1.92, 10.185], [3.841, 0.0, 11.543], [5.762, 0.0, 12.901], [5.762, 1.92, 14.259], [3.841, 1.92, 15.617], [3.841, 3.841, 0.679], [5.762, 3.841, 2.037], [5.762, 5.762, 3.395], [3.841, 5.762, 4.753], [3.841, 3.841, 6.111], [5.762, 3.841, 7.469], [5.762, 5.762, 8.827], [3.841, 5.762, 10.185], [3.841, 3.841, 11.543], [5.762, 3.841, 12.901], [5.762, 5.762, 14.259], [3.841, 5.762, 15.617], [7.675, 0.02, 17.019], [1.913, 7.666, 18.368], [1.921, 1.907, 19.784], [7.667, 1.884, 21.176], [0.021, 7.675, 22.55], [1.914, 7.664, 23.928], [1.891, 1.875, 25.367], [7.664, 1.884, 26.779], [0.02, 3.821, 16.991], [1.911, 3.859, 18.418], [1.892, 5.777, 19.757], [0.003, 5.798, 21.149], [7.674, 3.847, 22.522], [1.913, 3.858, 23.982], [1.92, 5.804, 25.34], [0.003, 5.801, 26.749], [3.847, 7.674, 17.045], [5.768, 0.002, 18.394], [5.763, 1.876, 19.812], [3.857, 1.884, 21.176], [3.821, 0.02, 22.576], [5.769, 0.003, 23.954], [5.789, 1.903, 25.393], [3.859, 1.884, 26.781], [3.82, 3.85, 17.02], [5.769, 3.838, 18.451], [5.789, 5.804, 19.786], [3.838, 5.799, 21.148], [3.85, 3.819, 22.55], [5.771, 3.837, 24.011], [5.762, 5.778, 25.365], [3.838, 5.801, 26.75], [7.675, 0.02, 28.182], [1.913, 7.666, 29.532], [1.921, 1.907, 30.948], [7.667, 1.884, 32.339], [0.02, 3.821, 28.155], [1.911, 3.859, 29.581], [1.892, 5.777, 30.921], [0.003, 5.798, 32.313], [3.847, 7.674, 28.208], [5.768, 0.002, 29.558], [5.763, 1.876, 30.976], [3.857, 1.884, 32.34], [3.82, 3.85, 28.184], [5.769, 3.838, 29.614], [5.789, 5.804, 30.949], [3.838, 5.799, 32.312]]}, "superlattice_after_relaxing": {"cell_A": [[7.682, 0.0, 0.0], [0.0, 7.682, 0.0], [0.0, 0.0, 33.041]], "symbols": ["Si", "Si", "Si", "Si", "Si", "Si", "Si", "Si", "Si", "Si", "Si", "Si", "Si", "Si", "Si", "Si", "Si", "Si", "Si", "Si", "Si", "Si", "Si", "Si", "Si", "Si", "Si", "Si", "Si", "Si", "Si", "Si", "Si", "Si", "Si", "Si", "Si", "Si", "Si", "Si", "Si", "Si", "Si", "Si", "Si", "Si", "Si", "Si", "Si", "Si", "Ge", "Si", "Si", "Si", "Ge", "Si", "Ge", "Si", "Si", "Si", "Ge", "Ge", "Si", "Ge", "Si", "Si", "Si", "Si", "Si", "Ge", "Si", "Ge", "Ge", "Ge", "Si", "Ge", "Ge", "Ge", "Si", "Ge", "Si", "Si", "Ge", "Si", "Ge", "Si", "Si", "Si", "Si", "Si", "Si", "Si", "Ge", "Ge", "Si", "Ge"], "positions_A": [[0.002, -0.003, 0.676], [1.917, 0.004, 2.041], [1.916, 1.924, 3.395], [-0.001, 1.922, 4.755], [0.001, -0.001, 6.109], [1.921, -0.0, 7.468], [1.921, 1.922, 8.826], [0.0, 1.923, 10.184], [-0.001, 0.001, 11.538], [1.922, -0.001, 12.889], [1.923, 1.908, 14.258], [0.004, 1.893, 15.612], [-0.004, 3.844, 0.657], [1.917, 3.837, 2.023], [1.921, 5.758, 3.387], [0.002, 5.76, 4.749], [0.0, 3.842, 6.111], [1.921, 3.841, 7.467], [1.921, 5.76, 8.827], [-0.0, 5.759, 10.186], [0.001, 3.84, 11.551], [1.922, 3.841, 12.913], [1.921, 5.773, 14.262], [-0.002, 5.788, 15.615], [3.839, 0.018, 0.693], [5.765, -0.002, 2.037], [5.766, 1.922, 3.391], [3.842, 1.922, 4.747], [3.841, 0.0, 6.107], [5.761, -0.001, 7.468], [5.762, 1.922, 8.825], [3.841, 1.923, 10.184], [3.843, -0.0, 11.536], [5.761, 0.001, 12.895], [5.759, 1.913, 14.266], [3.838, 1.894, 15.624], [3.845, 3.823, 0.675], [5.765, 3.844, 2.03], [5.762, 5.76, 3.394], [3.84, 5.76, 4.749], [3.841, 3.84, 6.108], [5.761, 3.841, 7.466], [5.762, 5.759, 8.826], [3.842, 5.758, 10.185], [3.841, 3.841, 11.549], [5.761, 3.839, 12.91], [5.762, 5.768, 14.258], [3.844, 5.788, 15.616], [7.679, 0.002, 16.997], [1.917, 7.661, 18.352], [1.921, 1.904, 19.77], [7.667, 1.882, 21.167], [0.02, 7.674, 22.544], [1.913, 7.664, 23.925], [1.889, 1.871, 25.371], [7.663, 1.881, 26.787], [0.019, 3.838, 16.991], [1.916, 3.861, 18.411], [1.897, 5.778, 19.75], [0.002, 5.8, 21.136], [7.674, 3.848, 22.514], [1.912, 3.858, 23.981], [1.92, 5.807, 25.342], [0.003, 5.806, 26.756], [3.845, 7.678, 17.006], [5.766, 0.005, 18.372], [5.762, 1.87, 19.803], [3.857, 1.881, 21.168], [3.821, 0.021, 22.574], [5.769, 0.004, 23.952], [5.789, 1.901, 25.398], [3.859, 1.88, 26.789], [3.822, 3.844, 17.0], [5.766, 3.834, 18.447], [5.785, 5.809, 19.771], [3.839, 5.802, 21.144], [3.851, 3.818, 22.546], [5.771, 3.837, 24.013], [5.762, 5.781, 25.369], [3.837, 5.806, 26.757], [7.674, 0.021, 28.2], [1.912, 7.667, 29.554], [1.92, 1.914, 30.967], [7.662, 1.912, 32.359], [0.021, 3.821, 28.157], [1.909, 3.859, 29.589], [1.889, 5.771, 30.936], [0.006, 5.771, 32.34], [3.847, 7.674, 28.227], [5.769, 0.002, 29.584], [5.762, 1.889, 30.988], [3.861, 1.912, 32.36], [3.817, 3.852, 28.188], [5.77, 3.84, 29.615], [5.791, 5.793, 30.968], [3.834, 5.77, 32.329]]}, "run_times": ["r²SCAN+rVV10 relaxation of a strained layer in VASP, 2 runs (4 to 32 atoms): 43 to 798 s each on 16 vCPUs (AMD EPYC).", "r²SCAN and HSE06 levels of a strained layer in VASP, 2 runs (4 to 32 atoms): 32 to 1,231 s each on 16 vCPUs (AMD EPYC, Intel Xeon).", "r²SCAN levels of a strained layer, without and with spin–orbit coupling, in VASP, 2 runs (4 to 32 atoms): 29 to 1,069 s each on 16 vCPUs (AMD EPYC, Intel Xeon).", "r²SCAN relaxation of the superlattice in VASP (96 atoms): 332 s on 60 vCPUs (AMD EPYC)."]}